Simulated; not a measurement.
{"property": "capture of carriers at a defect's level", "host": "monoclinic HfO₂", "formula": "HfO2", "space_group": "P2_1/c", "defect": "an interstitial N next to an interstitial N", "symbol": "N_i–N_i", "level": "(+2/+1)", "method": "Every value is calculated by DFT, and not measured, in our plane-wave PAW DFT code. Each is under its method's name: the screened hybrid HSE06; DD-r²SCAN, which is r²SCAN with a share of 1/ε∞ = 0.22 of unscreened exact exchange; the middle-range hybrid HISS; or plain r²SCAN, whose gap is too narrow. The cell has 144 sites, on r²SCAN's lattice, with one mean-value k-point and smooth cutoffs centred on 510 eV (HSE06 and HISS) and 540 eV (DD-r²SCAN and r²SCAN). Each charge's start came from a search of many sites, shapes and spins in r²SCAN and HSE06, on an earlier build. HSE06 relaxed those starts. To find two states that a downhill path joins, one charge's structure is then given the other charge and relaxed. Each method relaxed both states at those spins, and followed each along the line through the minima, with closed shells kept unpolarised. Lower electronic states were searched for at both minima's structures, and not at the other points. The points take a looser SCF tolerance than the default, which moved a test's energy by under 0.2 meV. Where the carrier leaves its orbital on the defect, the difference of the two curves is extended as a straight line. Levels have Kumagai and Oba's correction (Phys. Rev. B 89, 195205), and count from that method's own band edges. The ions beyond the cell are added, as a second vibration that a point charge displaces, to the relaxation energies, Huang–Rhys factors, light, barriers and cross-sections. Cross-sections follow Alkauskas, Yan and Van de Walle (Phys. Rev. B 90, 075202), on each method's anharmonic curves. All take HSE06's electron–phonon coupling with the bands within 26 meV of the edge, uncorrected for the cell's charge, and a point charge's Sommerfeld factor at HSE06's harmonic mean mass. That analysis is by our own code. There is no spin–orbit coupling, dispersion term, vibrational entropy or narrowing of the gap by vibrations.", "lab_check": {"result": "This kind missed most of the marks that were set before it was compared with measurements. Only its levels passed. The figures are HSE06's, mostly for Si, Ge and GaN, and no gate oxide or silicon nitride was checked.", "levels": "Passed in HSE06 and DD-r²SCAN, and missed in the other two. 55 of 57 were found, and missed by 0.13 eV on average (10% of the gap), and by up to 0.67. DD-r²SCAN's missed by 0.13, HISS's by 0.18 and r²SCAN's by 0.28. Differences within a host missed by 0.14 eV, which is 90% of their mean size, though those over 0.2 eV had the right sign in 93% of pairs. The only three in oxides (Ga₂O₃ and ZnO) were all about 0.4 eV too shallow (34 to 71% of their depth). HSE06's gaps of GaN and AlN are 8% too narrow, and the other hybrids' 5 to 16% too wide. Oxides' gaps may be further off.", "relaxation_energies": "Missed. 20 were too large by 0.17 eV on average (53% of the measured mean), as an offset and not a factor, and the other hybrids' were larger still. In GaN about 0.07 eV of that comes from how the measured ones are defined. Changes within a host were good to 28%, and those over 0.1 eV had the right sign in 96% of pairs. Ten phonon energies were 37% too low, largely as they leave out the ions beyond the cell.", "light": "Missed. All 16 energies were too low, by 0.45 eV on average (17%; DD-r²SCAN's missed by 12% and HISS's by 11%) and by up to 1.3 in ZnO, though changes over 0.2 eV within a host all had the right sign. Ten widths in GaN were within 11% on average, but their order was unreliable.", "cross_sections": "Missed badly. 30 of 44 got a value. The 16 that release under three times their relaxation energy were off by a median factor of 10, and by up to 10⁵. The other 14 were off by a median factor of about 6,000, and by up to 10¹⁰ or more, nearly all too low, as were all 7 at attractive centres.", "barriers": "Missed. The cross-sections' own had a value for only 11, which missed by 0.02 eV on average, or as much as their size. Of the 16 classical barriers on the curves, 8 were under 0.1 eV, and the rest were 0.12 to 2.3 eV. So a high barrier or a small cross-section here doesn't show that the real capture is slow."}, "known_error": "A random sample, of 69 levels of 25 defects, was repeated in HSE06 in a cell about twice as large, at one k-point. In gaps over 2 eV the levels moved by 0.3% of the gap on average, the relaxation energies by 1.5% of their mean and the barriers by 5% of theirs. In narrower gaps those were 1.3%, 7% and 27%, the last mostly in a few cases. Cross-sections typically moved under twofold, but at worst by over 10⁵ (in Ge). By the later, fuller set of those repeats, about one in nine distances between the minima, and one in seven Huang–Rhys factors, moved by 10% or more. Searching 26 crossings in all coordinates changed their barriers by about 20% of their mean, and lowered 5 by over 0.1 eV. In a small cell, VASP's HSE06 repeated 172 sums of the two relaxation energies to 0.3% of their mean in the wider gaps, and to 0.5% in the narrower. In one more it ended in another electronic state, and was 55% higher. A barrier that rests on an extended curve is rough. Searching 61 defects again, with three times the random moves, found a lower state at 7 of their 183 stable charges (4%).", "definitions": "Q is the mass-weighted distance along the straight line from the higher charge's minimum (x = 0) to the lower's (x = 1). A charge's relaxation energy is its energy at the other's structure above its own minimum. Its phonon energy is from the cell's curvature along Q about that minimum, and its Huang–Rhys factor counts the phonons in its relaxation. A barrier on the curves is the least classical energy at which the two states meet, with the carrier at its band's edge. Tunnelling or a crossing off the line can make a real activation energy far lower, and a repulsive centre's field adds to it. Marcus's is (released − λ)²/4λ, for the mean relaxation energy λ, where the two are within twofold. A capture is inverted if it releases more than the final charge's relaxation energy. Light's energies are vertical ones, between the level and that band's edge. They're given where they lie in the gap and both charges keep the carrier on the defect, and don't show that it glows. A width is at half height, for a Gaussian. It takes one vibration along the line for all those in the cell, and so is narrower than they would give wherever soft and stiff ones both take part. A cross-section is for direct capture by many phonons alone, into one final structure, and is the coefficient over √(3kT/m), with the density-of-states mass. It leaves out capture through excited or hydrogen-like states, other vibrations, Auger capture and light, so a real one can be far larger. The carrier is taken to be in its band, though many oxides trap holes by themselves. A host's atom between the sites, with an empty site beside it, has sometimes just swung aside by about 1 Å, with its bonds whole. A small v is a vacancy.", "notes_with_values_in_HSE06_unless_they_name_another_method": ["In this host HSE06 traps a hole with no defect, about 0.11 eV from its band's edge. So a defect binds one only by as much as its level is deeper than that.", "Some of these results are doubtful; see the notes after them."], "band_gap_eV": {"HSE06": 5.72, "DD-r²SCAN": 6.58, "HISS": 6.58, "r²SCAN": 4.59}, "level_above_valence_band_eV": {"HSE06": 2.78, "DD-r²SCAN": 3.08, "HISS": 3.45, "r²SCAN": 1.69}, "distance_between_the_minima_u½Å": {"HSE06": 4.64, "DD-r²SCAN": 4.6, "HISS": 4.61, "r²SCAN": 4.86}, "longest_move_of_an_atom_Å": {"HSE06": 0.63, "DD-r²SCAN": 0.63, "HISS": 0.63, "r²SCAN": 0.64}, "part_of_each_relaxation_energy_from_ions_beyond_the_cell_eV": 0.28, "states": [{"charge": 2, "net_spin_μB": 0, "structure_in_HSE06": "One N lies between the sites, with 1 N at 1.21 Å, 1 O at 1.33 Å and 2 Hf at 2.30 to 2.82 Å. One N lies 0.85 Å from a 3-fold site of O, with 1 N at 1.21 Å, 1 O at 1.29 Å and 4 Hf at 2.13 to 2.94 Å. Those two atoms are 1.21 Å apart. Of the host's other atoms, these have drawn apart: Hf–O from 2.04 to 2.72 Å.", "relaxation_is_a_rough_one_from_an_extended_curve_in": "r²SCAN", "relaxation_energy_eV": {"HSE06": 3.06, "DD-r²SCAN": 3.1, "HISS": 3.58, "r²SCAN": 2.4}, "phonon_energy_meV": {"HSE06": 65, "DD-r²SCAN": 66, "HISS": 71, "r²SCAN": 58}, "Huang_Rhys_factor": {"HSE06": 46.0, "DD-r²SCAN": 46.0, "HISS": 50.0, "r²SCAN": 40.0}}, {"charge": 1, "net_spin_μB": 1, "structure_in_HSE06": "One N lies between the sites, with 1 N at 1.18 Å, 5 O at 2.08 to 2.55 Å and 2 Hf at 2.30 to 2.55 Å. One N lies 0.85 Å from a 3-fold site of O, with 1 N at 1.18 Å, 1 O at 1.32 Å and 3 Hf at 2.13 to 2.90 Å. Those two atoms are 1.18 Å apart. Of the host's other atoms, these have drawn apart: Hf–O from 2.04 to 2.69 Å.", "relaxation_energy_eV": {"HSE06": 1.69, "DD-r²SCAN": 1.8, "HISS": 1.6, "r²SCAN": 1.92}, "phonon_energy_meV": {"HSE06": 31, "DD-r²SCAN": 31, "HISS": 31, "r²SCAN": 29}, "Huang_Rhys_factor": {"HSE06": 49.0, "DD-r²SCAN": 52.0, "HISS": 45.0, "r²SCAN": 60.0}}], "electron_capture": {"reaction": "N_i–N_i(+2) + e⁻ → N_i–N_i(+1)", "centre": "attractive", "energy_released_eV": {"HSE06": 2.94, "DD-r²SCAN": 3.5, "HISS": 3.13, "r²SCAN": 2.89}, "barrier_rests_on_an_extended_curve_in": "HISS", "barrier_on_the_curves_eV": {"HISS": "0.0 to 0.4, by where the extension begins"}, "Marcus's_barrier_eV": {"HSE06": 0.03, "DD-r²SCAN": 0.11, "r²SCAN": 0.06}, "emitted_light_eV": {"HSE06": 1.25, "DD-r²SCAN": 1.7, "HISS": 1.53, "r²SCAN": 0.97}, "its_width_at_0_K_eV": {"HSE06": 0.41, "DD-r²SCAN": 0.42, "r²SCAN": 0.4}, "doubts_on_the_cross_section": "An attractive centre often captures much faster through its hydrogen-like states.", "direct_multiphonon_cross_section_at_300_K_cm²": {"HSE06": 8.7e-19, "DD-r²SCAN": 2.6e-22, "r²SCAN": 6.1e-17}, "its_range_among_the_hybrids_in_decades": 3.5, "in_HSE06": {"coupling_eV_per_u½Å": 0.022, "coupling_taken_at": "N_i–N_i(+1)", "Sommerfeld_factor_at_300_K": 21.0, "coefficient_at_300_K_cm³_per_s": 8.1e-12, "cross_section_cm²": {"150 K": 1e-18, "450 K": 1.6e-18}, "its_activation_energy_near_300_K_eV": 0.02}}, "hole_capture": {"reaction": "N_i–N_i(+1) + h⁺ → N_i–N_i(+2)", "centre": "repulsive", "energy_released_eV": {"HSE06": 2.78, "DD-r²SCAN": 3.08, "HISS": 3.45, "r²SCAN": 1.69}, "barrier_on_the_curves_eV": {"HSE06": 0.02, "DD-r²SCAN": 0.0, "HISS": 0.0}, "Marcus's_barrier_eV": {"HSE06": 0.02, "DD-r²SCAN": 0.04, "r²SCAN": 0.03}, "absorbed_light_that_frees_the_carrier_eV": {"HSE06": 4.47, "DD-r²SCAN": 4.88, "HISS": 5.05, "r²SCAN": 3.61}, "doubts_on_the_cross_section": "With the coupling at N_i–N_i(+1) instead, HSE06 gives 1.5e-18 cm².", "direct_multiphonon_cross_section_at_300_K_cm²": {"HSE06": 2.8e-16, "DD-r²SCAN": 5.6e-16, "HISS": 4.3e-16, "r²SCAN": 3.8e-18}, "its_range_among_the_hybrids_in_decades": 0.3, "in_HSE06": {"coupling_eV_per_u½Å": 0.068, "coupling_taken_at": "N_i–N_i(+2)", "Sommerfeld_factor_at_300_K": 0.0014, "coefficient_at_300_K_cm³_per_s": 1.8e-09, "cross_section_cm²": {"150 K": 4e-17, "450 K": 6.5e-16}, "its_activation_energy_near_300_K_eV": 0.06}}, "agreement_between_methods": {"the_level_lies": {"in the gap's lower half": "HSE06, DD-r²SCAN and r²SCAN", "in the gap's upper half": "HISS"}, "the_lower_barrier_on_the_curves_is": {"the hole's": "HSE06, DD-r²SCAN and r²SCAN"}, "the_electron's_capture_is": {"inverted": "HSE06, DD-r²SCAN, HISS and r²SCAN"}, "the_hole's_capture_is": {"not inverted": "HSE06, DD-r²SCAN, HISS and r²SCAN"}, "range_of_λ_among_the_hybrids_as_percent_of_its_mean": 9}, "atoms_in_HSE06": {"orbital_that_takes_the_carrier": "By Löwdin's projections at x = 0.5 and one k-point, which can make like atoms differ, it has 36% on N1 (mostly p), 24% on O2 (mostly p), 16% on N2 (mostly p) and 6% on O1 (mostly p), and 1% on the half of the atoms that is furthest from the defect.", "bonds_and_near_distances_that_change_most_Å_from_+2_to_+1": ["O2–N1 1.332 → 2.080", "Hf3–N1 2.816 → 2.551", "Hf4–O2 2.355 → 2.113", "Hf4–N1 2.955 → 3.182", "Hf5–O2 2.424 → 2.217", "Hf3–O2 2.247 → 2.126"], "columns": "atom | place at x = 0, in Å from the defect's middle | move to x = 1, in Å | moments at x = 0 and 1, in μB | Bader charges likewise", "nearest_atoms": ["N1 | 0.00 0.49 -0.35 | -0.23 -0.20 -0.12 | 0.00 0.38 | 0.10 -0.20", "N2 | 0.00 -0.49 0.35 | 0.05 0.01 0.03 | 0.00 0.10 | 0.03 -0.04", "O1 | -0.72 -0.60 1.42 | 0.03 -0.06 0.03 | 0.00 0.07 | -0.79 -0.79", "O2 | -0.69 1.55 0.06 | -0.27 0.54 0.20 | 0.00 0.30 | -0.85 -1.17", "Hf2 | 1.27 0.09 -2.23 | -0.03 -0.01 -0.01 | 0.00 0.02 | 2.77 2.76", "O3 | 2.03 1.61 -0.78 | -0.07 -0.05 0.01 | 0.00 0.01 | -1.39 -1.40", "O4 | -0.43 1.25 -2.56 | 0.03 0.06 -0.05 | 0.00 0.00 | -1.34 -1.34", "O5 | 0.28 -1.67 -1.75 | 0.03 -0.04 -0.03 | 0.00 0.02 | -1.35 -1.35", "O6 | 1.81 -1.07 2.04 | 0.04 -0.01 0.02 | 0.00 0.01 | -1.40 -1.40", "O7 | 2.47 -0.99 -0.58 | 0.01 -0.02 0.01 | 0.00 0.00 | -1.40 -1.40", "Hf3 | -2.45 0.55 1.03 | 0.13 0.07 -0.09 | 0.00 0.01 | 2.72 2.73", "O8 | -0.82 -3.11 0.14 | 0.02 0.00 -0.01 | 0.00 0.00 | -1.35 -1.36", "Hf4 | 0.99 3.16 0.45 | -0.11 -0.04 0.00 | 0.00 0.00 | 2.75 2.77", "Hf5 | -1.65 2.72 -1.83 | 0.03 -0.02 0.07 | 0.00 0.00 | 2.77 2.77"]}, "curves_in_HSE06": {"columns": "x | Q in u½Å | the cell's energy in eV above its own minimum, of N_i–N_i(+2) | of N_i–N_i(+1). Brackets mark a point that the curve leaves out, as one charge's electrons are changing their state there or before it, and a dash one that wasn't obtained.", "points": ["-0.39 | -1.79 | 2.650 | 4.839", "-0.30 | -1.40 | 1.442 | 3.474", "-0.21 | -0.99 | 0.631 | 2.484", "-0.14 | -0.65 | 0.244 | 1.945", "0.00 | 0.00 | 0.000 | 1.402", "0.17 | 0.77 | 0.224 | 1.222", "0.33 | 1.55 | 0.715 | 1.099", "0.50 | 2.32 | 1.292 | 0.701", "0.67 | 3.09 | 1.855 | 0.303", "0.83 | 3.86 | 2.354 | 0.071", "1.00 | 4.64 | 2.779 | 0.000", "1.23 | 5.70 | 3.284 | 0.120", "1.52 | 7.05 | (3.923) | 0.586", "1.81 | 8.39 | (4.779) | 1.415", "2.09 | 9.71 | – | 2.638"]}, "host_crystal": {"primitive_cell_Å": ["5.1136 0.0000 -0.0068", "0.0000 5.1816 0.0000", "-0.8647 0.0000 5.2237"], "supercell_matrix": [[-1, 2, -1], [1, 2, 1], [2, -1, -1]], "nearest_image_Å": 12.4, "means_over_directions_in_r²SCAN": {"optical_permittivity": 4.55, "static_permittivity": 17.6, "mean_longitudinal_optical_phonon_meV": 83}, "masses_of_one_band_and_valley_in_HSE06": {"electron": {"density_of_states": 1.6, "harmonic_mean": 1.3}, "hole": {"density_of_states": 3.1, "harmonic_mean": 2.7}}}, "notes_on_the_results": {"notes_with_values_in_HSE06_unless_they_name_another_method": ["At the other charge's structure N_i–N_i(+2) has a lower electronic state than the one whose values are given: by 0.06 eV in DD-r²SCAN (net spin 0 μB) and 0.10 eV in HISS (net spin 0 μB).", "This N_i–N_i(+1) lies 0.22 eV above the lowest that was found at that charge, and so is metastable. The level between the two charges' lowest states is at 2.56 eV from the valence band's edge.", "N_i–N_i(+1) is never the lowest charge (a negative U), by at least 0.64 eV: +2 and 0 are equal at 1.92 eV from the valence band's edge.", "In HSE06, DD-r²SCAN, HISS and r²SCAN an atom moves by over 0.6 Å, so one straight vibration describes the change only roughly.", "In HISS the range of the electron's barrier includes an extension from a point at which two orbitals seem to mix, which tends to be too high.", "In HISS the carrier changes its orbital on the defect between the minima. The curves keep to one orbital, so barriers beyond that change are less sure."]}, "run_times": ["HSE06 relaxation and search for lower electronic states in our DFT code, 4 runs (146 atoms): 30 to 62 s each on one H100.", "HSE06 in our DFT code: both charges' relaxations, the points of both curves, and the searches for lower electronic states (146 atoms): 301 s on one H100.", "HSE06 relaxation of the perfect supercell, and band edges in the primitive cell, in our DFT code (144 atoms): 19 s on one H200.", "HSE06 electron–phonon couplings with the band edges in our DFT code (146 atoms): 189 s on one H100.", "DD-r²SCAN in our DFT code: both charges' relaxations, the points of both curves, and the searches for lower electronic states (146 atoms): 355 s on one H100.", "DD-r²SCAN relaxation of the perfect supercell, and band edges in the primitive cell, in our DFT code (144 atoms): 17 s on one H200.", "HISS in our DFT code: both charges' relaxations, the points of both curves, and the searches for lower electronic states (146 atoms): 345 s on one H100.", "HISS relaxation of the perfect supercell, and band edges in the primitive cell, in our DFT code (144 atoms): 49 s on one H200.", "r²SCAN in our DFT code: both charges' relaxations, the points of both curves, and the searches for lower electronic states (146 atoms): 1,630 s on 32 vCPUs (Intel Xeon 6975P-C).", "r²SCAN relaxation of the perfect supercell, and band edges in the primitive cell, in our DFT code (144 atoms): 20 s on 32 vCPUs (AMD EPYC)."]}